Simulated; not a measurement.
{"formula": "Sr5Pt2Au", "space_group": "I4/mcm", "property": "Bader charges", "method": {"name": "r²SCAN, with Bader's analysis of an all-electron density by linearised augmented plane waves (LAPW), on the structure that was relaxed by PAW", "program": "The DFT code, after a first analysis in the DFT code", "known_error": "LAPW is used since a first analysis by PAW showed a very flat density between the atoms. There a small change of the density can create, remove or multiply the electrons outside the atoms, and the DFT code warns that even a small error or strain can change an atom's charge by over 1 e. We give no figure for LAPW's own error, and these values are for one functional, one volume and one k-mesh, and for its default basis. A larger basis can still change or remove a faint maximum."}, "notes": ["A Bader charge is not an oxidation state: in a salt it's usually smaller, and in an alloy it also counts how the atoms share the space.", "Our own script averages the atoms' charges, and gives any maximum of the density on a bond between two like atoms of a non-metal or metalloid to those atoms.", "Electrons between the atoms, as in an electride, count as an atom's unless the density has a maximum there.", "The values leave out spin–orbit coupling."], "structure": {"cell": {"a": 8.112, "c": 15.229}, "sites": [["Sr", "4c", 0, 0, 0], ["Sr", "16l", 0.1721, 0.6721, 0.1362], ["Pt", "8h", 0.3776, 0.8776, 0], ["Au", "4a", 0, 0, 0.25]], "relaxed_in": "r²SCAN", "starting_structure": "a calculated one from the Alexandria database"}, "values": {"mean_charges_e": {"Sr": 1.21, "Pt": -1.9, "Au": -2.17}, "mean_basin_volumes_Å3": {"Sr": 23.4, "Pt": 38.6, "Au": 54.7}, "electrons_outside_the_atoms_per_formula_unit": 0.05}, "ground_state": {"method": "r²SCAN", "program": "dft", "energy_above_hull_meV_per_atom": 0, "magnetic_order": "none"}, "notes_on_the_results": {"notes": ["The density has maxima away from the nuclei, whose 0.05 electrons per formula unit belong to no atom.", "Those maxima are faint: on the way to a nearby nucleus the density falls by at most 0.49%. The charges of a formula unit's atoms add up to the electrons outside the atoms, and so depend on them too.", "No other run in this record confirms LAPW's figures."]}, "run_times": {"this_property": ["r²SCAN single point with Bader charges (16 atoms, 200 k-points): 14 s on 16 vCPUs (AMD EPYC).", "r²SCAN all-electron LAPW single point with Bader charges (16 atoms, 200 k-points): 4.5 min on 4 vCPUs (Intel Xeon).", "Together these used 22 vCPU-minutes."]}}